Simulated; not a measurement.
{"formula": "TlAlW2O8", "space_group": "P-3m1", "property": "spin–orbit splittings at the band edges", "method": {"name": "r²SCAN with spin–orbit coupling", "program": "dft", "known_error": "In our tests on 11 semiconductors with no atom heavier than tellurium, r²SCAN's split-off energies were typically 5% under the measured ones (in Carrier and Wei, arXiv:cond-mat/0403409), while its gaps are usually too narrow, and its spin splittings have had only one test against measurement (Sakano et al., arXiv:1205.3005)."}, "notes": ["The bands, and so the gap, were made self-consistent with spin–orbit coupling, with no atom moved.", "The crystal has an inversion, which with time reversal keeps every level twofold, so no band's spins are split.", "The remaining notes are on the crystal's structure and ground state.", "In a wide-gap oxide of Ti, V, Nb, Ta, Mo or W, the gap in r²SCAN is typically 0 to 15% below the measured edge of absorption, by our tests.", "With spin–orbit coupling a gap in r²SCAN is usually too narrow, so it needn't be nearer the real one than the gap without."], "values": {"r²SCAN_gap_without_the_coupling_eV": 5.18, "r²SCAN_gap_with_the_coupling_eV": 5.04, "valence_top_at": "M", "conduction_bottom_at": "A", "valence_spin_splitting_meV": 0, "valence_spin_splitting_coefficient_α_eV_Å": 0, "conduction_spin_splitting_meV": 0, "conduction_spin_splitting_coefficient_α_eV_Å": 0}, "structure": {"cell": {"a": 5.582, "c": 7.377}, "sites": [["Tl", "1a", 0, 0, 0], ["Al", "1b", 0, 0, 0.5], ["W", "2d", "1/3", "2/3", 0.2743], ["O", "2d", "1/3", "2/3", 0.0382], ["O", "6i", 0.1579, 0.8421, 0.35]], "relaxed_in": "r²SCAN", "starting_structure": "a calculated one from the Alexandria database"}, "ground_state": {"method": "r²SCAN", "program": "dft", "energy_above_hull_meV_per_atom": 18, "magnetic_order": "none"}, "notes_on_the_results": {"notes": ["Without the coupling, neither edge is a threefold level that lies clear of the other bands, so no split-off energy is given."]}, "run_times": {"this_property": ["r²SCAN+SOC single point with band energies (12 atoms, 48 k-points, with a search for the band edges over many further k-points): 4 s on 16 vCPUs (AMD EPYC)."]}}